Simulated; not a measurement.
{"series": "CO2* → CO* + O* on CoAl(110)", "what_changes": "the layer that covers the face", "about": "These values are gathered from the members' own records, and the series may have further members that aren't given here. A pair of members is compared in the methods that have both. The methods disagree on it if two put it in opposite orders, each by more than any stated margin, and it's otherwise too close to tell if one is within that margin. Signs are counted likewise. A percentage is null where the mean size is within the margin. Agreement between methods doesn't show that they're right.", "quantities": [{"quantity": "the top above the free molecule, in eV", "methods_and_checks": ["Plane-wave PAW DFT. rev-vdW-DF2 made the structures and vibrations, from starts that learned potentials proposed, and r²SCAN+rVV10, optB88-vdW and RPBE are single points on those structures. optB88-vdW is close kin to rev-vdW-DF2, so their agreement shows little. RPBE has no dispersion, so it binds large fragments too weakly, to the slab and to each other. A star marks what is adsorbed. Energies are electronic, with no zero-point energy unless they say so. PET-MAD ran with D3 dispersion. A covered cell keeps its whole layer, and no barrier to getting through that is counted. Against 15 barriers of small molecules on Ru, Rh, Ir and NiAl, derived from measurements (three are those of functionals that match molecular beams, one of them RPBE), the mean absolute error was 0.41 eV (46% of the mean size) in rev-vdW-DF2, 0.50 (55%) in r²SCAN+rVV10, 0.35 (39%) in optB88-vdW and 0.16 (18%) in RPBE. On average rev-vdW-DF2 put the 7 from the gas 0.56 eV (77%) too low, the 5 splittings on the surface 0.29 eV (31%) too low and the 3 recombinations 0.28 eV (22%) too high. In rev-vdW-DF2, 29 differences between them of over 0.2 eV (0.87 on average) were 58% off, and 86% had the right sign. So rev-vdW-DF2 missed our pass mark (0.2 eV and 25%, with differences under 50% off and 85% right in sign). RPBE met it. Trends between faces are barely tested. No measured case had a halogen, a precursor or a large ligand, or was on Mo or a silicide. That check is of clean faces. Among spectators only two values were checked, water's binding among O on Ru and CO's barrier to burning among O on Rh (with 0.44 of a layer, against the measured 0.5), and the mean absolute error was 0.18 eV (20% of the mean size) in rev-vdW-DF2, 0.33 (37%) in r²SCAN+rVV10, 0.18 (21%) in optB88-vdW and 0.27 (30%) in RPBE. These are too few for a pass."], "members": [{"member": "none", "rev-vdW-DF2": -0.66, "r²SCAN+rVV10": -0.79, "optB88-vdW": -0.7, "RPBE": 0.16}, {"member": "CO*, 6 in the cell, or 6.6 a nm²", "note": "Its own record lists doubts. ", "r²SCAN+rVV10": -0.65, "optB88-vdW": -0.4, "RPBE": 0.73}]}]}